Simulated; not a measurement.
{"formula": "La10Al4Ge11", "space_group": "C2/m", "property": "electric field gradients and quadrupole couplings", "method": {"name": "r²SCAN", "program": "dft", "known_error": "In our tests on 74 crystals, none a known magnet or with a U, 83 quadrupole couplings lay typically 10% from the measured ones, but small ones can be far off, and in four salts with nearly degenerate d orbitals Fe's Mössbauer splittings were mostly 1.6 to 3 times too large."}, "notes": ["The gradients are for atoms at rest. Vzz is the tensor's principal value of largest size. A coupling is the size of eQVzz/h, for the isotope's tabulated quadrupole moment Q (Stone, IAEA, INDC(NDS)-0833, 2021). A site's number counts its element's sites in the structure's order.", "The gradients are those of the magnetic state, whose order, uneven filling of the orbitals or slight distortion can give a site a gradient or an asymmetry that the structure's symmetry forbids. Where it makes a site's atoms differ, the largest is given. An NQR line leaves out the hyperfine field of that order, which would split it."], "caution": "Some of these results are doubtful; see the notes after them.", "structure": {"cell": {"a": 11.198, "b": 4.294, "c": 26.262, "beta": 101.67}, "sites": [["La", "4i", 0.0923, 0, 0.1431], ["La", "4i", 0.1264, 0, 0.4584], ["La", "4i", 0.263, 0, 0.7407], ["La", "4i", 0.3479, 0, 0.0562], ["La", "4i", 0.4824, 0, 0.3423], ["Al", "4i", 0.1943, 0, 0.6], ["Al", "4i", 0.4116, 0, 0.2021], ["Ge", "2a", 0, 0, 0], ["Ge", "4i", 0.0237, 0, 0.2563], ["Ge", "4i", 0.1909, 0, 0.8537], ["Ge", "4i", 0.1973, 0, 0.3459], ["Ge", "4i", 0.3632, 0, 0.9384], ["Ge", "4i", 0.411, 0, 0.455]], "relaxed_in": "r²SCAN", "starting_structure": "a guess, made by putting other elements into another crystal's structure, and relaxing or resizing it with learned potentials"}, "values": {"sites": {"La1": {"Vzz_1e21_V_per_m2": 6.2, "asymmetry": 0.47, "isotope": "139La", "quadrupole_coupling_size_MHz": 30.9, "highest_NQR_line_MHz": 6.47}, "La2": {"Vzz_1e21_V_per_m2": 3.93, "asymmetry": 0.43, "isotope": "139La", "quadrupole_coupling_size_MHz": 19.6, "highest_NQR_line_MHz": 4.12}, "La3": {"Vzz_1e21_V_per_m2": 5.25, "asymmetry": 0.03, "isotope": "139La", "quadrupole_coupling_size_MHz": 26.1, "highest_NQR_line_MHz": 5.6}, "La4": {"Vzz_1e21_V_per_m2": 4.59, "asymmetry": 0.61, "isotope": "139La", "quadrupole_coupling_size_MHz": 22.9, "highest_NQR_line_MHz": 4.71}, "La5": {"Vzz_1e21_V_per_m2": 4.88, "asymmetry": 0.25, "isotope": "139La", "quadrupole_coupling_size_MHz": 24.3, "highest_NQR_line_MHz": 5.18}, "Al1": {"Vzz_1e21_V_per_m2": -2.36, "asymmetry": 0.2, "Vzz_axis": "at 89° to its shortest bond (to Ge)", "isotope": "27Al", "quadrupole_coupling_size_MHz": 8.36, "highest_NQR_line_MHz": 2.49}, "Al2": {"Vzz_1e21_V_per_m2": -2.33, "asymmetry": 0.17, "Vzz_axis": "at 90° to its shortest bond (to Ge)", "isotope": "27Al", "quadrupole_coupling_size_MHz": 8.24, "highest_NQR_line_MHz": 2.46}, "Ge1": {"Vzz_1e21_V_per_m2": -20.6, "asymmetry": 0.51, "isotope": "73Ge", "quadrupole_coupling_size_MHz": 97.6, "highest_NQR_line_MHz": 15.9}, "Ge2": {"Vzz_1e21_V_per_m2": 12.7, "asymmetry": 0.94, "isotope": "73Ge", "quadrupole_coupling_size_MHz": 60.4, "highest_NQR_line_MHz": 9.29}, "Ge3": {"Vzz_1e21_V_per_m2": -11.5, "asymmetry": 0.91, "isotope": "73Ge", "quadrupole_coupling_size_MHz": 54.7, "highest_NQR_line_MHz": 8.48}, "Ge4": {"Vzz_1e21_V_per_m2": 12.7, "asymmetry": 0.94, "isotope": "73Ge", "quadrupole_coupling_size_MHz": 60.2, "highest_NQR_line_MHz": 9.28}, "Ge5": {"Vzz_1e21_V_per_m2": 13.0, "asymmetry": 0.98, "isotope": "73Ge", "quadrupole_coupling_size_MHz": 61.7, "highest_NQR_line_MHz": 9.43}, "Ge6": {"Vzz_1e21_V_per_m2": 12.8, "asymmetry": 0.91, "isotope": "73Ge", "quadrupole_coupling_size_MHz": 60.6, "highest_NQR_line_MHz": 9.38}}}, "ground_state": {"method": "r²SCAN", "program": "dft", "energy_above_hull_meV_per_atom": 72, "magnetic_order": "ferromagnetic", "kind_of_order_is_decided_in_this_method": false}, "notes_on_the_results": {"notes": ["By Löwdin's projections, Al1's p orbital along the axis of Vzz holds 0.91 electrons, and the two across it 0.63 each on average; Al2's p orbital along the axis of Vzz holds 0.90 electrons, and the two across it 0.63 each on average. These counts move charge from anions to cations, so they compare only between sites with like neighbours, and to about 0.03 electron. In our tests such counts followed large changes of a gradient, but not always those of about 10%.", "At La1, La2, La3, La4, La5, Ge1, Ge2, Ge3, Ge4, Ge5 and Ge6, a coarser mesh of k-points may change the gradient by up to a quarter, or by 0.04 × 10²¹ V/m² where it is small.", "Where the asymmetry is near 1, Vzz's sign and axis say little.", "The remaining notes are on the crystal's structure and ground state.", "DFT often gives a metal weak moments that the real one lacks, so this one's may not be real."]}, "run_times": {"this_property": ["r²SCAN single point with electric field gradients, 2 runs (25 atoms, spin-polarised): 2.5 min (96 k-points) and 5.7 min (192 k-points) on 16 vCPUs (Intel Xeon).", "r²SCAN single point (25 atoms, 192 k-points, spin-polarised): 5.6 min on 16 vCPUs (Intel Xeon).", "Together these used 3.7 vCPU-hours."]}}